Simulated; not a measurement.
{"formula": "CuNiV4O12", "space_group": "C2", "property": "refractive index and optical absorption", "method": {"name": "r²SCAN+U by independent particles, moved to HSE06's gap, without excitons, local fields, phonons or spin–orbit coupling", "program": "dft", "known_error": "We have no test on magnets, and in our tests on 54 other crystals with direct gaps over 1.2 eV, it missed the refractive index measured below the gap by 3% on average."}, "notes": ["The onsets share the error of HSE06's gap. In our tests on 44 magnetic insulators of 3d metals, HSE06 missed the measured gap, mostly an edge of absorption, by 0.7 eV on average, and was usually too wide.", "Coordinates of k are in the reciprocal axes of the conventional cell.", "The remaining notes are on the crystal's structure and ground state.", "r²SCAN binds monovalent Cu in oxides too weakly against divalent Cu and the metal, by about 0.1 eV for each Cu atom in our test against measurement. So it makes Cu₂O unstable against CuO and Cu, though the real one is stable.", "r²SCAN+U can choose the wrong magnetic order, or give one to a crystal that really has none."], "caution": "Some of these results are doubtful; see the notes after them.", "structure": {"cell": {"a": 9.76, "b": 8.753, "c": 5.822, "beta": 109.39}, "sites": [["Cu", "2a", 0, -0.0021, 0], ["Ni", "2b", 0, 0.8363, 0.5], ["V", "4c", 0.1996, 0.5063, 0.4835], ["V", "4c", 0.205, 0.3229, 0.9915], ["O", "4c", 0.1103, 0.8376, 0.8924], ["O", "4c", 0.1203, 0.003, 0.4215], ["O", "4c", 0.1353, 0.4249, 0.1873], ["O", "4c", 0.1418, 0.4008, 0.6975], ["O", "4c", 0.1438, 0.6842, 0.4718], ["O", "4c", 0.1474, 0.1444, 0.9829]], "relaxed_in": "r²SCAN+U (U = 2.4 eV on Ni and 1 eV on V)", "starting_structure": "a calculated one from the Materials Project"}, "values": {"refractive_index_at_long_wavelengths": 2.05, "electronic_permittivity": 4.22, "refractive_index_at_589_nm": 2.11, "refractive_index_at_589_nm_by_polarisation": {"at 8° from c": 2.02, "nearly perpendicular to the bc plane": 2.16, "along b": 2.16}, "birefringence_at_long_wavelengths": 0.137, "birefringence_at_589_nm": 0.149, "abbe_number": 25, "onset_of_direct_absorption_at_1_per_μm_eV": 3.54, "onset_above_band_gap_eV": 0.18, "onset_of_direct_absorption_at_10_per_μm_eV": 5.01, "direct_absorption_at_589_nm_per_μm": 0, "efficiency_of_an_ideal_solar_cell_0.5_μm_thick_by_direct_absorption_percent": 0.3}, "ground_state": {"method": "r²SCAN+U", "program": "dft", "energy_above_hull_meV_per_atom": 10, "magnetic_order": "ferromagnetic", "kind_of_order_is_decided_in_this_method": false}, "notes_on_the_results": {"notes": ["Every transition is moved up by 2.26 eV, which makes the least direct gap 3.38 eV, as in HSE06. The band gap in HSE06 is 3.36 eV, and without a phonon or the flip of a spin nothing is absorbed between the two.", "The transition across r²SCAN+U's least direct gap, at the zone-boundary point k = (1, 0, 0), is forbidden or nearly so: its Kane energy 2|p|²/m is under 0.01 eV. The first transition at that point whose mean Kane energy is 1 eV or more lies 2.39 eV higher.", "Some polarisation reaches 1 per μm at 3.47 eV, but from 3.59 to 4.11 eV none does, and only at 4.25 eV do they all. The first polarisation lies at 5° from c and the last nearly perpendicular to the ab plane, 30° apart. In between, the strongest absorption falls back to 0.00 per μm, at 3.80 eV.", "Up to 10 eV, the mean ε₂, smoothed, has a peak of 6.0 at 6.6 eV.", "The shift exceeds the gap that it corrects, so the strength of the absorption near the edge is uncertain. Where that absorption is strong, the index is uncertain too, even at long wavelengths. In a magnet one shift for all transitions is crude, and those within an ion's own shell, which colour many such crystals, are missing.", "A weaker band lies below the main absorption, and the onset at 1 per μm may be either's.", "The remaining notes are on the crystal's structure and ground state.", "The magnetic order is undecided, since the lowest states are too close to rank with confidence.", "The crystal has moments on Cu, which has no U, and in our tests on such compounds the gap in r²SCAN+U was typically a third of HSE06's."]}, "run_times": {"this_property": ["HSE06 single point with band energies (18 atoms, 36 k-points, bands at 4 k-points, spin-polarised): 83 s on 16 vCPUs (AMD EPYC).", "r²SCAN+U single point with independent-particle optics, 2 runs (18 atoms, 196 k-points, spin-polarised): 1.9 min (1 k-point for the optics, 49 empty bands) and 10 min (77 empty bands) on 16 vCPUs (AMD EPYC).", "Together these used 3.6 vCPU-hours."]}}